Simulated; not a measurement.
{"formula": "Sc4InAl3", "space_group": "Pmma", "property": "plasma frequency and Fermi velocity", "method": {"name": "r²SCAN", "program": "The DFT code and BoltzTraP2 26.3.1", "known_error": "In our tests on 28 metals, its plasma frequencies missed the measured ones by 13% in the median and were mostly too high, most of all in the magnets Fe and FeSn, at 1.7 and 2.6 times the measured."}, "notes": ["BoltzTraP2 interpolated the bands from 10275 irreducible k-points. The sums over the Fermi surface are at 300 K, without spin–orbit coupling. The plasma frequency is Drude's, unscreened. All electrons are taken to have one mean free path λ, which isn't calculated. Correlations that make electrons heavier are left out.", "These are the figures of the magnetic order that is given, and can change much with that order."], "caution": "The crystal's structure or ground state is in some doubt; see the notes after the results.", "values": {"plasma_frequency_eV": 2.62, "rms_fermi_velocity_1e5_m_per_s": 3.48, "resistivity_times_mean_free_path_1e-16_ohm_m2": 26.9, "lowest_plasma_frequency_eV": 2.39, "highest_plasma_frequency_eV": 2.87, "resistivity_times_mean_free_path_along_best_axis_1e-16_ohm_m2": 25.0, "resistivity_times_mean_free_path_along_worst_axis_1e-16_ohm_m2": 30.7}, "structure": {"cell": {"a": 9.908, "b": 6.269, "c": 5.163}, "sites": [["Sc", "4g", 0, 0.2554, 0], ["Sc", "4k", 0.25, 0.2548, 0.3736], ["In", "2c", 0, 0, 0.5], ["Al", "2d", 0, 0.5, 0.5], ["Al", "2e", 0.25, 0, 0.8678], ["Al", "2f", 0.25, 0.5, 0.8593]], "relaxed_in": "r²SCAN", "starting_structure": "a calculated one from the Alexandria database"}, "ground_state": {"method": "r²SCAN", "program": "dft", "energy_above_hull_meV_per_atom": 28, "magnetic_order": "antiferromagnetic"}, "notes_on_the_results": {"notes": ["The plasma frequency is 2.87 eV along b, 2.57 along c and 2.39 along a, with a root mean square of 2.62. On their own k-mesh, these sums have 0.43 states per eV and atom at the Fermi level.", "The resistivity times λ is 25.0 × 10⁻¹⁶ Ω m² along b, 25.7 along c and 30.7 along a, with a harmonic mean of 26.9.", "The remaining notes are on the crystal's structure and ground state.", "DFT often gives a metal weak moments that the real one lacks, so this one's may not be real."]}, "run_times": {"this_property": ["r²SCAN single point with band energies, 28 runs (16 atoms, 288 k-points, spin-polarised): from 43 s (bands at 185 k-points) to 1.9 min (bands at 790 k-points) on 16 vCPUs (AMD EPYC), summing to 38 min.", "BoltzTraP2, band interpolation and Boltzmann transport, 4 runs (16 atoms, 18 bands): from 3 s (74 irreducible k-points) to 12 s (1,304 irreducible k-points) on 4 vCPUs (AMD EPYC), summing to 25 s.", "BoltzTraP2, band interpolation and Boltzmann transport, 2 runs (16 atoms, 18 bands): 74 s (3,586 irreducible k-points) and 7.2 min (10,275 irreducible k-points) on 32 vCPUs (AMD EPYC).", "Together these used 15 vCPU-hours."]}}